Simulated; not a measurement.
{"formula": "C5H6ClN3O2", "space_group": "P-1", "property": "band gap", "method": {"name": "HSE06, without phonons or spin–orbit coupling, but for the values that name the coupling", "program": "dft"}, "notes": ["Coordinates of k are in the reciprocal axes of the conventional cell."], "structure": {"cell": {"a": 6.64, "b": 6.938, "c": 8.413, "alpha": 66.74, "beta": 81.18, "gamma": 70.45}, "sites": [["C", "2i", 0.2337, 0.2567, 0.1894], ["C", "2i", 0.239, 0.7311, 0.09], ["C", "2i", 0.2449, 0.5702, 0.2695], ["C", "2i", 0.2492, 0.2565, 0.4841], ["C", "2i", 0.2612, 0.4128, 0.5432], ["H", "2i", 0.0835, 0.7813, 0.0331], ["H", "2i", 0.1036, 0.1836, 0.2267], ["H", "2i", 0.21, 0.3813, 0.0597], ["H", "2i", 0.2683, 0.8756, 0.0909], ["H", "2i", 0.3603, 0.6635, 0.0069], ["H", "2i", 0.385, 0.1287, 0.192], ["O", "2i", 0.2672, 0.5442, 0.7507], ["O", "2i", 0.2968, 0.1975, 0.8279], ["N", "2i", 0.2382, 0.3591, 0.3093], ["N", "2i", 0.2571, 0.6055, 0.4094], ["N", "2i", 0.2759, 0.3839, 0.7161], ["Cl", "2i", 0.2431, 0.9957, 0.5814]], "relaxed_in": "r²SCAN+rVV10", "starting_structure": "a measured one from the Crystallography Open Database"}, "values": {"band_gap_eV": 3.19, "gap_type": "direct", "valence_top_at": "zone-boundary point k = (0.5, 0.5, 0)", "conduction_bottom_at": "zone-boundary point k = (0.5, 0.5, 0)", "least_direct_gap_eV": 3.19, "band_gap_with_spin_orbit_eV": 3.19}, "ground_state": {"method": "r²SCAN+rVV10", "program": "dft", "energy_above_hull_meV_per_atom": 444, "band_gap_eV": 2.39, "magnetic_order": "none"}, "notes_on_the_results": {"notes": ["Spin–orbit coupling doesn't change the gap in r²SCAN on this structure, and so is taken not to change HSE06's.", "The remaining notes are on the crystal's structure and ground state.", "Its volume ends 6% smaller than in the measured structure from which it began. The calculation leaves out thermal and zero-point expansion."]}, "run_times": {"this_property": ["HSE06 single point (34 atoms, 36 k-points): 2.0 min on 16 vCPUs (AMD EPYC).", "r²SCAN single point, 2 runs (34 atoms): 4 s (36 k-points) and 20 s (120 k-points) on 16 vCPUs (AMD EPYC).", "r²SCAN single point with band energies, 3 runs (34 atoms, 36 k-points): from 6 s (bands at 39 k-points) to 14 s (bands at 117 k-points) on 16 vCPUs, summing to 27 s.", "r²SCAN+SOC single point with band energies (34 atoms, 36 k-points, with a search for the band edges): 6.1 min on 16 vCPUs (AMD EPYC).", "Together these used 2.4 vCPU-hours.", "Of these, the runs added for a study of the band edges with spin–orbit coupling used 1.9 vCPU-hours."]}}